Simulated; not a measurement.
{"material": "amorphous B₄₈N₃₉C₈H₅ at 3.013 g/cm³", "nominal_atomic_percent": {"B": 48.0, "C": 8.0, "H": 5.0, "N": 39.0}, "how_its_cells_were_made": "Learned potentials (NEPs) cooled 6 melts of about 103 atoms (starting temperature 4000 K) at 8.8 to 140 K/ps, at the stated density. Of several coolings of each, the amorphous one of lowest energy was annealed by the learned potential PET-MAD. The amorphous ones were 6 from NEP89. VASP, in r²SCAN+rVV10 without spin, then relaxed each glass's atoms at 0 K. Springs hindered gas molecules from forming while it was hot. The density is an input. So fast a quench leaves far more dangling bonds than a real film has, and the composition may really crystallise or unmix.", "cell": "Number 1 of 6. One cell's values scatter about the glass's.", "atoms_in_the_cell": {"B": 49, "C": 8, "H": 5, "N": 40}, "structure": {"method": "A learned potential's quench, last relaxed in r²SCAN+rVV10 by our DFT code.", "cubic_cell_side_angstrom": 8.691, "positions_angstrom": {"B": [[1.05, 4.6, 0.17], [2.53, 0.62, 1.34], [7.26, 4.97, 0.53], [5.23, 6.81, 1.97], [4.72, 0.88, 5.77], [7.13, 2.03, 3.53], [0.64, 5.3, 4.52], [1.57, 5.23, 2.71], [3.14, 6.05, 3.78], [3.37, 7.64, 3.72], [3.79, 4.68, 7.07], [0.71, 7.06, 0.64], [8.42, 6.89, 6.0], [8.03, 6.19, 2.01], [2.3, 1.58, 6.22], [2.97, 2.91, 8.64], [5.89, 7.49, 4.28], [6.41, 8.24, 6.83], [2.75, 3.78, 4.66], [0.42, 2.81, 4.94], [4.64, 5.29, 3.95], [4.06, 7.1, 6.24], [6.31, 2.83, 6.34], [4.6, 8.6, 0.18], [1.88, 7.98, 5.34], [6.81, 1.92, 1.6], [8.21, 4.43, 6.74], [3.78, 4.69, 1.94], [7.1, 8.28, 2.99], [1.77, 6.09, 7.01], [5.47, 3.52, 8.58], [6.98, 4.37, 4.59], [8.5, 0.22, 4.42], [8.46, 3.79, 2.53], [6.69, 1.29, 8.12], [6.07, 5.7, 6.05], [2.02, 3.0, 1.96], [1.0, 2.61, 7.4], [7.66, 1.96, 6.07], [0.39, 1.25, 2.16], [2.65, 1.46, 3.8], [2.86, 6.72, 1.05], [6.08, 4.11, 2.36], [0.9, 7.56, 2.61], [0.09, 0.29, 7.67], [4.91, 0.55, 2.74], [7.12, 7.9, 0.49], [5.0, 6.0, 8.34], [4.38, 2.26, 1.86]], "C": [[2.51, 1.18, 8.56], [4.36, 7.02, 0.59], [2.0, 2.45, 4.93], [1.39, 1.15, 7.52], [4.94, 2.78, 4.29], [5.22, 8.15, 5.69], [1.92, 7.85, 1.55], [3.63, 0.66, 7.88]], "H": [[2.63, 4.82, 6.66], [8.02, 3.48, 8.46], [7.33, 6.47, 7.53], [0.36, 1.03, 1.01], [7.37, 1.47, 0.56]], "N": [[8.48, 4.09, 4.15], [1.85, 1.64, 2.42], [8.44, 7.91, 8.61], [5.69, 2.94, 1.4], [8.3, 4.47, 8.33], [1.61, 5.99, 8.53], [4.23, 1.83, 3.39], [6.24, 3.31, 3.73], [2.06, 5.01, 4.23], [6.84, 7.23, 1.82], [1.07, 4.09, 1.88], [2.82, 5.7, 2.16], [6.07, 8.59, 8.4], [4.19, 0.78, 1.44], [0.07, 3.06, 6.42], [6.79, 4.36, 6.11], [6.39, 0.9, 2.68], [1.68, 3.44, 8.28], [2.63, 0.02, 4.32], [0.41, 7.98, 5.38], [4.06, 3.69, 7.99], [4.68, 5.86, 6.81], [8.04, 2.38, 2.36], [5.05, 5.18, 2.41], [7.06, 6.84, 6.62], [7.43, 4.72, 1.96], [2.59, 7.12, 6.3], [6.15, 2.54, 7.78], [4.77, 7.78, 3.15], [7.57, 0.75, 6.97], [3.58, 1.04, 6.62], [5.98, 5.04, 8.66], [8.68, 8.67, 2.98], [3.35, 3.33, 1.56], [0.45, 5.62, 6.15], [5.25, 2.17, 5.46], [8.04, 1.59, 4.66], [5.98, 5.86, 4.55], [4.14, 3.94, 4.44], [0.44, 6.22, 3.15]]}}, "density": {"method": "It's an input.", "g_per_cm3": 3.01}, "pressure": {"method": "The static pressure at that density, in r²SCAN+rVV10 by our DFT code.", "known_error": "It was within 1.5 GPa of VASP's in 19 films. It depends on the quench, and isn't a prediction of a deposited film's stress.", "caution": "Some of these results are doubtful; see the notes after them.", "gpa": 11.8, "notes_on_the_results": {"caution": ["At this density the quenched network is strongly compressed, so the values below aren't those of a film that is free of stress."]}}, "thermal_conductivity": {"method": "Calculated by the harmonic theory of Allen and Feldman, in r²SCAN+rVV10 without spin, by our plane-wave PAW DFT code. That relaxed the cell's atoms again at its volume, to 0.003 eV/Å, and found its force constants by perturbation theory, at 500 eV and the k-point (¼, ¼, ¼). They were interpolated to 4×4×4 wavevectors, with the long-ranged forces of the Born charges. A mode's diffusivity sums its couplings to the others by the heat flux, and we gave that sum's delta function a Gaussian's standard deviation of 2.6 meV, which is four spacings of the lower half of the modes. The modes have Bose–Einstein statistics, and the structure is frozen at every temperature. Anharmonicity, the long free paths of sound waves, any electrons' heat and a film's interfaces are left out.", "known_error": "It failed its check, and can read far too low. For 17 films of silicon nitride, silicon and carbon at room temperature, it gave a median 0.7 of the measured value, and 0.4 to 1.0 for eight in ten. It told them apart no better than one constant does. Hydrogenated silicon came out at a third of the measured value, and a bulk diamond-like carbon at under a tenth. Three carbon films read 0.8 to 1.5 at room temperature, and 0.4 to 0.9 at 100 K.", "cautions": ["Some of these results are doubtful; see the notes after them."], "at_300_k_w_per_m_k": 2.17, "along_x_y_and_z_at_300_k_w_per_m_k": [2.4, 2.37, 1.75], "by_temperature_w_per_m_k": {"100 K": 0.494, "150 K": 0.948, "200 K": 1.41, "250 K": 1.82, "300 K": 2.17, "400 K": 2.7, "500 K": 3.05, "600 K": 3.28}, "notes_on_the_results": {"cautions": ["In this cell, halving or doubling the Gaussian changes the value at 300 K by 13%.", "In this cell, halving or doubling the Gaussian changes the value at 100 K by 42%."]}}, "dielectric_response": {"method": "Perturbation theory in r²SCAN+rVV10 by our DFT code, on a shifted 2×2×2 mesh, with the ions' part from the harmonic modes at Γ. One soft mode can dominate that part in a cell.", "known_error": "These weren't checked against measurements, and defect levels in a quenched cell's gap can inflate them. In 16 cells the electronic constant was a median 7% above that of a method in VASP, and the static one 11%.", "electronic_dielectric_constant": 5.76, "static_dielectric_constant": 9.98, "mean_born_charges_e": {"B": 1.91, "C": -0.9, "H": -0.12, "N": -2.15}}, "run_times": ["r²SCAN+rVV10 relaxation, perturbation theory with a field and Allen–Feldman sums in our DFT code (102 atoms): 376 s on 16 vCPUs (AMD EPYC)."]}